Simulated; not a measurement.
{"formula": "Ba3Cu2Sc2O5S2", "space_group": "I4/mmm", "property": "Seebeck coefficient against doping and temperature", "of": {"carriers": "electrons"}, "method": {"name": "Boltzmann equation at a constant relaxation time, on HSE06's bands with spin–orbit coupling, as our own script fitted them to its levels and r²SCAN's", "program": "The DFT code and BoltzTraP2 26.3.1", "known_error": "In our only tests with gaps over 1 eV in r²SCAN, on three oxides and TiCoSb, whose gaps reach 2.2 eV, it fell short of all 14 measured coefficients, typically by a third. Our checks add no k-points between the lines that a note describes, so a value can occasionally be off by several times what they show, above all where many bands cross near an edge, as in a supercell."}, "notes": ["Each mass is that of one parabolic band with as many electrons and the same conductivity or Seebeck coefficient.", "The values without an axis are for grains of all orientations side by side.", "While one sign of carrier conducts, the coefficient depends on how the relaxation time changes with energy, and not on its length. The second set of values has scattering in proportion to the density of states, which in doped crystals missed measurements by more, nearly always falling short, and sometimes had the wrong sign.", "Doping only moves the Fermi level in the static crystal's bands, which is crude at 10²¹ per cm³. Phonon drag and polarons are left out, and whether the crystal can be so doped or so heated isn't calculated.", "The remaining notes are on the crystal's structure and ground state.", "r²SCAN puts Cu's and Ag's filled d levels too high, so such a compound's gap is typically 0.8 to 1.5 eV too narrow, and can close."], "caution": "Some of these results are doubtful; see the notes after them.", "structure": {"cell": {"a": 4.136, "c": 27.257}, "sites": [["Ba", "2a", 0, 0, 0], ["Ba", "4e", 0, 0, 0.1462], ["Cu", "4d", 0, 0.5, 0.25], ["Sc", "4e", 0, 0, 0.4272], ["O", "2b", 0, 0, 0.5], ["O", "8g", 0, 0.5, 0.0832], ["S", "4e", 0, 0, 0.2969]], "relaxed_in": "r²SCAN", "starting_structure": "a calculated one from the Open Quantum Materials Database"}, "values": {"net_doping_per_cm3": [1e+18, 1e+19, 1e+20, 1e+21], "seebeck_coefficient_microvolt_per_K": {"300 K": [-408, -216, -65, null], "600 K": [-491, -295, -116, null], "900 K": [-544, -348, -164, -101]}, "seebeck_coefficient_with_scattering_by_density_of_states_microvolt_per_K": {"300 K": [-361, -173, -45, null], "600 K": [-446, -252, -82, null], "900 K": [-493, -297, -112, 22]}, "seebeck_coefficient_by_axis_microvolt_per_K": {"a": {"300 K": [-410, -219, -70, null], "600 K": [-496, -300, -120, null], "900 K": [-549, -352, -167, -98]}, "c": {"300 K": [-391, -197, -16, null], "600 K": [-449, -251, -59, null], "900 K": [-499, -302, -127, -129]}}, "conductivity_over_relaxation_time_1e18_per_ohm_m_s": {"300 K": [0.06, 0.59, 5.3, null], "600 K": [0.055, 0.55, 5.0, null], "900 K": [0.05, 0.5, 4.5, 29]}, "conductivity_over_relaxation_time_by_axis_1e18_per_ohm_m_s": {"a": {"300 K": [0.077, 0.77, 7.3, null], "600 K": [0.074, 0.74, 6.9, null], "900 K": [0.069, 0.68, 6.4, 40]}, "c": {"300 K": [0.025, 0.24, 1.4, null], "600 K": [0.018, 0.17, 1.1, null], "900 K": [0.013, 0.13, 0.91, 6.7]}}, "fermi_level_above_the_conduction_band_bottom_eV": {"300 K": [-0.06, 0.01, 0.14, null], "600 K": [-0.17, -0.05, 0.13, null], "900 K": [-0.31, -0.12, 0.1, 0.46]}, "conductivity_mass_in_electron_masses": {"300 K": [0.47, 0.47, 0.53, null], "600 K": [0.51, 0.51, 0.57, null], "900 K": [0.56, 0.57, 0.62, 0.97]}, "seebeck_mass_in_electron_masses": {"300 K": [0.51, 0.51, 0.48, null], "600 K": [0.49, 0.49, 0.46, null], "900 K": [0.5, 0.5, 0.5, 1.2]}, "highest_power_factor_over_relaxation_time_1e10_W_per_m_K2_s": {"300 K": 4.1, "600 K": 17, "900 K": 29}, "doping_at_that_power_factor_per_cm3": {"300 K": 8e+20, "600 K": 1e+21, "900 K": 1e+21}, "seebeck_coefficient_at_that_power_factor_microvolt_per_K": {"300 K": -39, "600 K": -76, "900 K": -101}, "with_a_coefficient_of_at_least_100_microvolt_per_K": {"highest_power_factor_over_relaxation_time_1e10_W_per_m_K2_s": {"300 K": 3.2, "600 K": 7.2}, "doping_at_that_power_factor_per_cm3": {"300 K": 3e+19, "600 K": 5e+19}, "seebeck_coefficient_at_that_power_factor_microvolt_per_K": {"300 K": -140, "600 K": -159}}, "gap_of_these_bands_eV": 2.97}, "ground_state": {"method": "r²SCAN", "program": "dft", "energy_above_hull_meV_per_atom": 27, "magnetic_order": "none"}, "notes_on_the_results": {"notes": ["The bands are r²SCAN's, corrected by a fit to HSE06's own levels at 48 k-points. Near the edges the fit misses a point that is left out of it by about 11 meV, on average.", "The bands have a gap of 2.97 eV, against a gap of 2.00 eV in r²SCAN with spin–orbit coupling.", "The sums count the calculated bands' states within 1.2 eV of the band edges, with BoltzTraP2's limit on the Fermi function's argument (fd._FD_XMAX) set to 60. For the second set, our script finds the mean squared velocity at each energy in bins of 0.005 meV, on up to eight randomly shifted k-meshes.", "BoltzTraP2 interpolated the bands from 169 k-points that symmetry leaves distinct, and misses further points near the edges by about 2 meV. The crystal's lattice planes lie up to 13.6 Å apart, so each k-point near a band edge was put on a line of 12 across the zone, at right angles to those planes. As a check, the sums were repeated with lines of half as many, and with a Fourier series that is smoother from one line to the next, each time with other random shifts. That changes the given tables of Seebeck coefficients and conductivities by 4% or less, with a coefficient's size taken as at least 86 μV/K and at most 500.", "A null Seebeck coefficient at one doping is where the Fermi level would lie over 0.5 eV beyond the gap, which wasn't calculated.", "The highest power factor is sought among the dopings of 10¹⁷ to 10²¹ per cm³ that give the coefficient the carriers' own sign, and leave the Fermi level within 0.5 eV of the gap. At 300, 600 and 900 K it is still rising at one of those limits. At 300 and 600 K its coefficient is under 100 μV/K in size, so the carriers' own conduction of heat would leave a poor thermoelectric."]}, "run_times": {"this_property": ["r²SCAN+SOC single point with band energies, 5 runs (14 atoms, 49 k-points): from 12 s (bands at 16 k-points) to 21 s (bands at 6 k-points) on 16 vCPUs, summing to 77 s.", "Gaussian-process model of a hybrid's correction to the bands, 4 runs: 1 to 2 s each on 4 vCPUs (AMD EPYC), summing to 5 s.", "HSE06+SOC single point with band energies, 4 runs (14 atoms, 25 k-points, light settings): from 57 s (bands at 9 k-points) to 2.5 min (bands at 12 k-points) on 16 vCPUs, summing to 7.0 min.", "r²SCAN+SOC single point with band energies (14 atoms, 49 k-points, bands at 107 k-points): 32 s on 16 vCPUs (Intel Xeon).", "BoltzTraP2, band interpolation and Boltzmann transport, 3 runs (14 atoms, 11 bands): from 15 s (98 irreducible k-points) to 17 s (169 irreducible k-points) on 4 vCPUs (Intel Xeon), summing to 48 s.", "Together these used 2.4 vCPU-hours."]}}